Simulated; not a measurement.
{"material": "amorphous SiO₂/largely crystalline HfO₂ with an oxide layer of 50% B and 50% Pa, at 3.6×10¹⁴ cations/cm²", "family": "thinner and thicker dipole layers between amorphous silica and largely crystalline hafnia", "design": {"dopant": "Pa", "codopant": "B", "share": 50, "cations": 4}, "added_cations_1e14_per_cm2": {"B": 1.81, "Pa": 1.81}, "method": "Learned potentials made this structure. NEP89 quenched the two films, and PET-MAD relaxed them, and then, with every mass set to 25 u, melted the middle of the stack at 5000 K, held it at 3200 K for 4.5 ps, cooled it to 1400 K in 9 ps and then to 100 K, and relaxed it. r²SCAN at 500 eV (PAW, Γ point, dipole correction) then relaxed it for up to 12 steps, towards 0.12 eV/Å. Atoms tagged 0 stayed where the potentials put them, and those tagged 2 moved as one body. The undoped stacks' and crystalline oxides' values were calculated beforehand in the DFT code, with the same PAW files. A threshold shift is the vacuum step of a blank, which is the same stack with a layer of HfO₂, less this stack's. The blank's layer has as many cations as this one. What HSE06 adds to the blank is taken from a blank with eight. No cell was tested for whether bonds still join the silica to the hafnia.", "check_against_measurements": "At this dose the method failed its check. With La, Al and Y, mean shifts from the blank were 0.165 V off, where predicting no shift gives 0.166, though the three came out in the measured order. From the stack with no layer, which wasn't the check's zero, they were 0.05 V off. The measured values were interpolated or scaled from other doses, and the other elements and quantities are unchecked at this one. No measured shift was compared for B. No measured shift was compared for Pa.", "limits": "There is no silicon channel, gate metal or fixed charge, and the layer was put at the interface by hand. The potentials have no explicit long-range electrostatics. PET-MAD's energies favour large dipoles more than r²SCAN's do, so it probably exaggerates differences between layers. The slab's free faces can set its gap. The melt's height is fixed by an assumed volume for each oxide, which the added thickness mostly repeats.", "note": "This is one small glass. Its step scatters from glass to glass by 0.6 to 1.2 V, depending on the layer, so only the mean of many is a prediction. A state's shares are as the DFT code divides it among the atoms, and another division would give other shares.", "zero_of_the_shifts": "The blank only adds HfO₂ to HfO₂, which should shift nothing, yet its vacuum step lies 0.21 ± 0.05 V from that of the stack with no layer, for an unknown cause. So the zero of these shifts is unsure by about that much, and those from the blank were mostly more negative than the measured ones.", "threshold_shift_of_all_cells_V": {"mean": -0.231, "standard_error": 0.065, "cells": 126, "mean_from_the_stack_with_no_layer": -0.014}, "r2SCAN": {"vacuum_step_hafnia_less_silica_eV": -1.254, "slab_gap_eV": 2.496, "highest_filled_state_shares": {"O": 0.95, "Si": 0.0, "Hf": 0.05, "Pa": 0.0, "B": 0.0}, "lowest_empty_state_shares": {"O": 0.11, "Si": 0.0, "Hf": 0.01, "Pa": 0.88, "B": 0.0}, "threshold_shift_V": 0.929, "largest_force_left_eV_per_angstrom": 0.1, "dopants": {"B": {"effective_coordination_number": 2.91, "oxygen_bond_angstrom": 1.374, "share_of_its_oxygens_on_Si": 0.5, "share_of_its_oxygens_on_Hf": 0.5}, "Pa": {"effective_coordination_number": 4.81, "oxygen_bond_angstrom": 2.135, "share_of_its_oxygens_on_Si": 0.4, "share_of_its_oxygens_on_Hf": 0.6}}, "Si_O_Si_bridges": 38, "oxygens_on_one_Si": 20, "O_O_bonds": 0}, "structure_from_the_learned_potentials": {"cell_angstrom": [10.5, 10.5, 28.0], "elements": "O Si O O O O Si O O O Si O O O Si O O Si O Si O Si O O O Si O Si Si O Si Si O O O O Si O O O O O Si O O O O O Si Si Si Si O O O O O O O O Si O O Si Si Si O O Si O Si O Hf O O O Hf Hf Hf O O O Hf Hf O O O Hf Hf O O Hf O O O O Hf O O Hf Hf Hf O O O O O O Hf O Hf O O O O O Hf O Hf Hf O Hf O Hf O O O O O O Hf O Hf O O O O O Hf Hf O O O O O O O O Pa O Pa O B O B O", "tags": "101011110110010110111010100010111101110000100001001010100100000101101100222222211122122112121111122112221122211121212121212121212211221212111211111111111111", "positions_angstrom": [[6.373, 10.483, 11.167], [9.276, 6.598, 8.793], [2.924, 0.43, 11.19], [2.996, 5.014, 5.076], [0.171, 4.722, 10.87], [0.288, 0.067, 11.68], [8.823, 6.987, 11.888], [5.859, 3.999, 15.67], [1.563, 6.036, 6.807], [7.464, 7.476, 12.661], [10.114, 4.429, 12.353], [9.256, 2.443, 7.361], [2.486, 1.594, 8.801], [7.173, 2.471, 10.88], [8.118, 1.306, 7.25], [1.336, 2.493, 11.048], [3.607, 6.548, 11.515], [5.619, 5.34, 8.347], [4.905, 1.483, 9.861], [3.518, 0.678, 9.714], [9.251, 5.7, 12.785], [3.418, 9.474, 7.33], [1.379, 3.898, 18.035], [8.483, 7.932, 8.275], [5.253, 0.146, 17.291], [4.455, 5.193, 5.779], [5.246, 6.572, 5.417], [1.819, 4.564, 6.144], [5.605, 9.204, 17.925], [4.248, 5.209, 7.437], [7.627, 2.78, 12.385], [1.258, 3.804, 10.101], [0.911, 4.343, 13.296], [2.664, 4.579, 9.95], [0.328, 7.123, 8.74], [2.216, 7.062, 13.684], [1.54, 1.082, 11.774], [3.141, 3.688, 14.54], [0.644, 3.569, 8.648], [4.739, 2.2, 7.493], [10.146, 8.079, 6.366], [4.772, 8.794, 6.755], [3.715, 7.205, 12.993], [6.522, 4.073, 7.828], [7.016, 1.912, 6.216], [3.622, 9.763, 8.933], [6.17, 6.789, 7.875], [9.22, 3.085, 12.46], [5.922, 2.996, 6.737], [5.887, 7.631, 6.502], [6.495, 1.221, 10.096], [8.675, 8.676, 6.849], [6.911, 6.938, 15.327], [8.685, 10.321, 6.898], [4.198, 4.019, 11.984], [0.257, 4.085, 6.041], [2.465, 3.141, 6.665], [9.953, 8.136, 12.115], [2.119, 8.528, 7.184], [7.323, 1.287, 8.664], [10.026, 3.853, 7.494], [3.101, 0.407, 6.597], [5.366, 3.873, 5.477], [3.917, 5.093, 10.838], [0.922, 7.451, 7.246], [7.461, 7.994, 14.234], [8.691, 6.511, 10.328], [9.201, 5.213, 7.894], [1.623, 4.226, 14.705], [5.232, 5.278, 9.894], [3.167, 1.871, 7.345], [7.318, 8.254, 6.012], [9.831, 2.41, 21.394], [8.476, 9.414, 22.855], [3.226, 5.91, 22.864], [8.476, 5.909, 22.856], [9.844, 5.908, 21.387], [7.174, 4.157, 22.493], [9.844, 9.411, 21.386], [4.876, 7.83, 17.326], [9.303, 0.685, 14.308], [1.148, 8.151, 15.458], [1.929, 7.659, 22.494], [7.181, 7.66, 22.486], [1.87, 6.343, 18.493], [8.418, 0.674, 20.904], [6.026, 2.412, 22.922], [5.01, 4.3, 13.769], [8.595, 7.703, 18.769], [3.168, 4.152, 20.913], [1.513, 1.174, 18.539], [1.921, 0.662, 22.501], [4.566, 1.151, 14.236], [4.597, 9.393, 19.267], [6.716, 2.914, 18.111], [7.159, 5.864, 18.122], [5.452, 10.3, 12.986], [0.774, 2.41, 22.924], [5.697, 4.157, 21.109], [3.399, 0.728, 18.584], [3.265, 4.274, 18.662], [4.592, 5.91, 21.392], [0.448, 4.157, 21.111], [6.036, 5.915, 22.914], [4.021, 5.106, 17.057], [9.897, 7.442, 17.209], [3.18, 7.662, 20.91], [5.696, 0.664, 21.11], [4.579, 2.411, 21.401], [7.455, 1.455, 15.647], [0.522, 9.279, 17.263], [2.318, 9.219, 18.171], [6.037, 9.408, 22.916], [7.12, 8.888, 18.209], [5.706, 7.661, 21.098], [4.388, 5.894, 19.371], [7.174, 0.663, 22.493], [9.69, 0.257, 17.114], [4.591, 9.412, 21.394], [2.72, 1.544, 15.082], [3.217, 2.413, 22.882], [3.334, 7.57, 18.819], [8.418, 4.151, 20.905], [8.126, 4.095, 18.795], [0.784, 5.913, 22.918], [8.993, 8.47, 14.578], [3.225, 9.413, 22.866], [4.151, 2.488, 19.272], [0.448, 0.664, 21.11], [3.166, 0.674, 20.915], [5.817, 5.927, 16.661], [3.686, 1.994, 16.851], [1.923, 4.157, 22.5], [8.468, 2.412, 22.873], [1.514, 0.208, 15.928], [0.458, 7.66, 21.101], [9.496, 2.582, 19.232], [8.431, 7.662, 20.9], [5.838, 2.131, 16.574], [0.258, 5.603, 17.556], [9.94, 9.096, 19.162], [0.784, 9.407, 22.917], [1.341, 5.71, 15.495], [6.797, 3.977, 13.02], [7.314, 1.41, 13.276], [4.196, 8.738, 12.927], [9.577, 5.815, 19.239], [9.342, 4.171, 17.128], [10.487, 9.58, 13.587], [1.737, 1.096, 13.371], [0.016, 2.101, 17.408], [6.59, 9.367, 14.236], [1.58, 7.02, 14.893], [1.04, 2.947, 15.507], [8.033, 1.146, 14.47], [4.65, 6.224, 13.927]]}, "structure_after_r2SCAN": {"cell_angstrom": [10.5, 10.5, 28.0], "elements": "O Si O O O O Si O O O Si O O O Si O O Si O Si O Si O O O Si O Si Si O Si Si O O O O Si O O O O O Si O O O O O Si Si Si Si O O O O O O O O Si O O Si Si Si O O Si O Si O Hf O O O Hf Hf Hf O O O Hf Hf O O O Hf Hf O O Hf O O O O Hf O O Hf Hf Hf O O O O O O Hf O Hf O O O O O Hf O Hf Hf O Hf O Hf O O O O O O Hf O Hf O O O O O Hf Hf O O O O O O O O Pa O Pa O B O B O", "tags": "101011110110010110111010100010111101110000100001001010100100000101101100222222211122122112121111122112221122211121212121212121212211221212111211111111111111", "positions_angstrom": [[6.504, 10.456, 11.132], [9.276, 6.598, 8.793], [2.93, 0.433, 11.182], [2.996, 5.014, 5.076], [0.312, 4.753, 10.898], [0.351, 0.049, 11.741], [8.887, 6.947, 11.873], [6.102, 4.025, 15.664], [1.563, 6.036, 6.807], [7.524, 7.419, 12.646], [10.247, 4.433, 12.372], [9.256, 2.443, 7.361], [2.486, 1.594, 8.801], [7.218, 2.47, 10.888], [8.118, 1.306, 7.25], [1.322, 2.473, 11.065], [3.574, 6.526, 11.411], [5.619, 5.34, 8.347], [4.933, 1.456, 9.896], [3.53, 0.679, 9.713], [9.375, 5.703, 12.796], [3.418, 9.474, 7.33], [1.791, 3.875, 18.058], [8.483, 7.932, 8.275], [5.667, 0.177, 17.343], [4.455, 5.193, 5.779], [5.246, 6.572, 5.417], [1.819, 4.564, 6.144], [6.036, 9.234, 17.969], [4.248, 5.209, 7.437], [7.735, 2.792, 12.371], [1.31, 3.769, 10.088], [1.03, 4.354, 13.346], [2.764, 4.44, 9.94], [0.328, 7.123, 8.74], [2.283, 7.117, 13.59], [1.588, 1.091, 11.824], [3.362, 3.739, 14.53], [0.644, 3.569, 8.648], [4.739, 2.2, 7.493], [10.146, 8.079, 6.366], [4.772, 8.794, 6.755], [3.77, 7.228, 12.853], [6.522, 4.073, 7.828], [7.016, 1.912, 6.216], [3.622, 9.763, 8.933], [6.17, 6.789, 7.875], [9.336, 3.093, 12.437], [5.922, 2.996, 6.737], [5.887, 7.631, 6.502], [6.537, 1.22, 10.101], [8.675, 8.676, 6.849], [7.063, 6.83, 15.307], [8.685, 10.321, 6.898], [4.33, 4.061, 12.036], [0.257, 4.085, 6.041], [2.465, 3.141, 6.665], [9.994, 8.129, 12.059], [2.119, 8.528, 7.184], [7.323, 1.287, 8.664], [10.026, 3.853, 7.494], [3.101, 0.407, 6.597], [5.366, 3.873, 5.477], [3.972, 5.048, 10.835], [0.922, 7.451, 7.246], [7.556, 7.922, 14.223], [8.712, 6.467, 10.327], [9.201, 5.213, 7.894], [1.84, 4.26, 14.705], [5.282, 5.265, 9.897], [3.167, 1.871, 7.345], [7.318, 8.254, 6.012], [10.304, 2.431, 21.436], [8.949, 9.435, 22.897], [3.698, 5.931, 22.907], [8.948, 5.93, 22.898], [10.316, 5.93, 21.43], [7.647, 4.178, 22.536], [10.316, 9.432, 21.428], [5.32, 7.84, 17.389], [9.389, 0.546, 14.255], [1.364, 8.219, 15.418], [2.402, 7.68, 22.537], [7.654, 7.681, 22.528], [2.321, 6.277, 18.639], [8.89, 0.695, 20.947], [6.499, 2.433, 22.965], [5.205, 4.43, 13.782], [9.023, 7.726, 18.826], [3.64, 4.173, 20.956], [1.897, 1.128, 18.573], [2.394, 0.683, 22.544], [4.658, 1.057, 14.063], [5.031, 9.406, 19.309], [7.093, 3.111, 18.13], [7.647, 5.957, 18.201], [5.589, 10.222, 12.929], [1.246, 2.431, 22.966], [6.169, 4.178, 21.152], [3.798, 0.724, 18.59], [3.639, 4.31, 18.745], [5.064, 5.931, 21.434], [0.92, 4.178, 21.154], [6.508, 5.936, 22.956], [4.361, 5.134, 17.122], [10.345, 7.459, 17.287], [3.653, 7.683, 20.952], [6.168, 0.685, 21.152], [5.052, 2.432, 21.443], [7.674, 1.51, 15.637], [0.924, 9.325, 17.322], [2.753, 9.176, 18.174], [6.51, 9.429, 22.958], [7.557, 8.924, 18.256], [6.179, 7.682, 21.14], [4.887, 5.91, 19.394], [7.647, 0.684, 22.535], [10.066, 0.287, 17.132], [5.064, 9.433, 21.436], [2.979, 1.559, 15.049], [3.69, 2.434, 22.925], [3.776, 7.57, 18.874], [8.891, 4.172, 20.948], [8.579, 4.171, 18.865], [1.257, 5.934, 22.961], [9.107, 8.38, 14.529], [3.698, 9.434, 22.908], [4.566, 2.497, 19.253], [0.92, 0.685, 21.153], [3.639, 0.695, 20.957], [6.192, 5.89, 16.825], [4.043, 1.968, 16.803], [2.396, 4.178, 22.543], [8.941, 2.433, 22.916], [1.89, 0.258, 16.036], [0.931, 7.682, 21.144], [9.914, 2.61, 19.268], [8.904, 7.683, 20.943], [6.158, 2.239, 16.671], [0.706, 5.62, 17.623], [10.385, 9.125, 19.213], [1.256, 9.428, 22.959], [1.63, 5.767, 15.497], [6.953, 4.03, 12.993], [7.439, 1.429, 13.275], [4.264, 8.752, 12.757], [10.039, 5.839, 19.3], [9.782, 4.201, 17.208], [10.581, 9.491, 13.548], [1.818, 1.105, 13.418], [0.415, 2.107, 17.468], [6.677, 9.284, 14.244], [1.773, 7.074, 14.857], [1.295, 2.992, 15.546], [8.174, 1.139, 14.447], [4.755, 6.325, 13.784]]}, "run_times": ["melt and quench of 2 cells with the learned potential PET-MAD, 64 runs (156 atoms): 2,902 to 4,770 s each on 4 vCPUs (AMD EPYC).", "r²SCAN relaxation, 127 runs (156 atoms): 248 to 3,036 s each on 16 vCPUs (AMD EPYC, Intel Xeon).", "HSE06 single point, 4 runs (156 atoms): 382 to 562 s each on 16 vCPUs (AMD EPYC)."]}